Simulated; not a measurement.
{"formula": "Sc2Mn4Co3C3", "space_group": "C2/c", "property": "magnetic ground state among collinear orders", "method": {"name": "r²SCAN", "program": "dft", "known_error": "On metals of V to Ni other than oxides and halides in our tests, it told rightly whether a magnet has a net moment or is an antiferromagnet in 82 of 96, made strong magnets' net moments 14% too large on average, and gave moments to 13 of 22 that have no magnetic order. Its competing phases and elements may have used any of our builds. Put on one zero, their energies agreed within 0.13 meV per atom in nine of ten, but about one magnetic run in fifty ended in another state."}, "notes": ["The moments are spins alone, and a site's is that within a sphere whose radius is about 0.4 of its atom's shortest bond.", "A label such as Mn1 counts that element's sites, in the structure's order.", "r²SCAN puts the magnetic metals Cr, Fe and Co too low in energy beside many of their compounds, so one that has been made can seem unstable, most of all where that element is among its competing phases.", "Plain r²SCAN's moments in the antiferromagnetic metals that we tested were about right where the measured ones are large, but 1 to 2 μB too high where those are about 2 μB or less. Plain r²SCAN also gives moments, small or large, to many metals that have no magnetic order."], "caution": "Some of these results are doubtful; see the notes after them.", "structure": {"cell": {"a": 8.752, "b": 5.067, "c": 12.785, "beta": 103.41}, "sites": [["Sc", "8f", 0.0416, 0.0816, 0.8819], ["Mn", "8f", 0.1101, 0.4066, 0.0803], ["Mn", "8f", 0.2278, 0.4211, 0.4198], ["Co", "4e", 0, 0.4224, 0.25], ["Co", "8f", 0.2532, 0.3379, 0.7487], ["C", "4c", 0.25, 0.25, 0], ["C", "8f", 0.0882, 0.2641, 0.5001]], "relaxed_in": "r²SCAN", "starting_structure": "a calculated one from the Open Quantum Materials Database"}, "values": {"magnetic_order": "antiferromagnetic", "kind_of_order_is_decided_in_this_method": true, "net_moment_μB_per_formula_unit": 0.0, "site_moments_μB": {"Sc": [0.09, -0.09], "Mn1": [1.99, -1.99], "Mn2": [1.98, -1.98], "Co1": [1.99, -1.99], "Co2": [1.97, -1.97]}, "list_of_orders": [{"order": "the ground state's order (spins opposed in none of the Co1–Co2 pairs at 2.53 Å, none of the Co2–Mn2 pairs at 2.54 Å, all of the Mn1–Mn1 pairs at 2.68 Å and none of the Mn2–Mn2 pairs at 5.09 Å)", "energy_meV_per_magnetic_atom": -16.8}, {"order": "parallel spins", "energy_meV_per_magnetic_atom": 0}, {"order": "spins opposed in none of the Co1–Co2 pairs at 2.53 Å, half of the Co2–Mn2 pairs at 2.54 Å, none of the Mn1–Mn1 pairs at 2.68 Å and none of the Mn2–Mn2 pairs at 5.09 Å", "energy_meV_per_magnetic_atom": 56}, {"order": "spins opposed in all of the Co1–Co2 pairs at 2.53 Å, none of the Co2–Mn2 pairs at 2.54 Å, all of the Mn1–Mn1 pairs at 2.68 Å and none of the Mn2–Mn2 pairs at 5.09 Å (1.2 to 1.7 μB on Co)", "energy_meV_per_magnetic_atom": 87}, {"order": "Co opposed to Mn (spins opposed in none of the Co1–Co2 pairs at 2.53 Å, all of the Co2–Mn2 pairs at 2.54 Å, none of the Mn1–Mn1 pairs at 2.68 Å and none of the Mn2–Mn2 pairs at 5.09 Å) (1.3 μB on Co)", "energy_meV_per_magnetic_atom": 167}]}, "ground_state": {"method": "r²SCAN", "program": "dft", "energy_above_hull_meV_per_atom": 124}, "notes_on_the_results": {"notes": ["By their coarse meshes of k-points, the list's energies can be several meV off.", "Spins are parallel out to 2.58 Å, and opposed in all of the Mn1–Mn1 pairs at 2.64 Å and in all of the Mn2–Mn2 pairs at 2.65 Å. The spins form (001) layers 2.1 Å apart, three up and three down.", "This is the lowest state found from 79 collinear starts. The list's distances and energies, per Mn or Co atom, are from rougher runs with fewer k-points, on the structure relaxed from parallel spins. With the two compared states relaxed and with the full k-points, this state lies 22 meV per Mn or Co atom below parallel spins. The list leaves out further states, from +58 up."]}}